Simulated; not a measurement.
{"formula": "La6Ru3Bi", "space_group": "P2_1/m", "property": "orbital make-up of the electronic states", "method": {"name": "r²SCAN, with Löwdin's projections of the states", "program": "our DFT code", "known_error": "In our tests on 61 crystals, our DFT code and VASP agreed within 0.05 eV on a centre and 1 point on a share nine times in ten, but another choice of orbitals often changes a share by 10 to 60% of itself, and typically moves a centre by 0.1 eV, or by 0.3 for an early metal's d and 0.7 for a metal's p."}, "notes": ["Our DFT code projects the states on free atoms' orbitals, made orthogonal by Löwdin's method, and our own script averages over energy, so counts and shares are approximate.", "A shell's centre is the mean energy of the middle 80% of its filled states, over all its element's atoms, and its marks are the means around their 10% and 90% points. Its count includes its share of the bonds, so a formally empty shell has one too.", "Energies are from the Fermi level, and states are counted down to −12 eV, or −17 for La 5d, Bi 6s and Bi 6p. A shell may have gaps between its marks, so its centre is a mean and needn't be a level. Weight in a distant band can pull a mark far out, and the centre too.", "Densities of states are of both spins, and are converged to about 5%, except beside narrow peaks and in dips. Those at the Fermi level are averaged over about 0.1 eV, so beside a steep edge they take in its tail.", "The rest of the states lies in shells that aren't named, such as most elements' outer s, or in no orbital, as between the atoms. Most metals' empty p shells aren't projected on, so their neighbours' counts and shares take in part of that weight.", "The d shell of La is wide enough to take in part of the neighbours' states, so its weight in the filled states and at the Fermi level can be too high.", "The f shell of La is empty in the free atom, so its count is mixed in from other states, and its weight in the filled states and at the Fermi level depends much on the projection.", "These states are calculated without spin–orbit coupling, which would split Bi 6p."], "values": {"filled_shells": {"La 5d": {"electrons_per_atom": 2.1, "centre_eV": -1.88, "lower_mark_eV": -3.1, "upper_mark_eV": -0.4}, "La 4f": {"electrons_per_atom": 0.2, "centre_eV": -1.67, "lower_mark_eV": -2.5, "upper_mark_eV": -0.7}, "Ru 4d": {"electrons_per_atom": 7.4, "centre_eV": -1.92, "lower_mark_eV": -2.7, "upper_mark_eV": -1.2}, "Bi 6s": {"electrons_per_atom": 1.6, "centre_eV": -10.55, "lower_mark_eV": -10.7, "upper_mark_eV": -10.2}, "Bi 6p": {"electrons_per_atom": 3.7, "centre_eV": -2.05, "lower_mark_eV": -3.1, "upper_mark_eV": -0.9}}, "states_at_the_fermi_level_per_eV_per_atom": 0.54, "mean_states_per_eV_per_atom_in_ranges_from_the_fermi_level": {"−1.5 to 0 eV": 0.85, "−0.3 to 0 eV": 0.48, "0 to 0.3 eV": 0.6, "0 to 1.5 eV": 0.91}, "shares_at_the_fermi_level_percent": {"La 5d": 64, "Ru 4d": 10, "La 4f": 5, "Bi 6p": 3, "the rest": 19}, "states_at_the_fermi_level_per_eV_per_atom_of_its_element": {"La 5d": 0.58, "La 4f": 0.042, "Ru 4d": 0.18, "Bi 6s": 0.011, "Bi 6p": 0.15}}, "structure": {"cell": {"a": 12.002, "b": 4.436, "c": 11.888, "beta": 107.73}, "sites": [["La", "2e", 0.034, 0.25, 0.3956], ["La", "2e", 0.1057, 0.25, 0.9434], ["La", "2e", 0.3607, 0.25, 0.5585], ["La", "2e", 0.5701, 0.25, 0.9125], ["La", "2e", 0.7321, 0.25, 0.2306], ["La", "2e", 0.7977, 0.25, 0.7272], ["Ru", "2e", 0.0089, 0.25, 0.1706], ["Ru", "2e", 0.348, 0.25, 0.8811], ["Ru", "2e", 0.813, 0.25, 0.5036], ["Bi", "2e", 0.4274, 0.25, 0.3042]], "relaxed_in": "r²SCAN", "starting_structure": "a calculated one from the Alexandria database"}, "ground_state": {"method": "r²SCAN", "program": "our DFT code", "energy_above_hull_meV_per_atom": 66, "magnetic_order": "none"}, "notes_on_the_results": {"notes": ["Within 1.5 eV of the Fermi level the density of states, per eV and atom and averaged over about 0.1 eV, is highest (2.19) at the lower end of that range. Within 1.5 eV of the Fermi level it is lowest (0.34) at −0.65 eV.", "The remaining notes are on the crystal's structure and ground state.", "Started from a learned potential's guess instead, DFT relaxes the crystal into another form, with space group P2_1/m and 29.87 Å³ per atom, which is 4 meV per atom lower."]}, "run_times": {"this_property": ["Our DFT code, r²SCAN single point with density of states (20 atoms, 96 k-points, 540-point k-mesh for the density of states): 3.1 min on 16 vCPUs (Intel Xeon)."]}}